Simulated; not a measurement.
{"formula": "TaNi3", "space_group": "Pmmn", "property": "lattice thermal conductivity", "of": {"temperature_K": 600}, "method": {"name": "the phonons' Boltzmann equation with three-phonon, four-phonon and isotope scattering but none by electrons, and wave-like tunnelling between branches, on forces from r²SCAN", "program": "The DFT code, phono3py 4.13 and FourPhonon 1.3, with our own scripts for the force constants", "known_error": "In our test on six metals, against the lattice's part in published calculations that have the electrons' scattering, three came within 15% and three were about 2 to 4 times too high, and four carbides and nitrides that we checked for their high values were 4 to 9 times too high."}, "notes": ["The conductivity is a mean over directions, for the perfect lattice as it is at 0 K, whether or not that survives to this temperature.", "The force constants were fitted to the forces in 140 randomly displaced supercells, without the long-range forces of Born charges, which need a gap.", "In r²SCAN the crystal has no gap, or one of under 0.1 eV. Heat that electrons carry, which is most of a good metal's, is left out, and so is their scattering of phonons. In our test, InAs, InSb and black phosphorus, whose calculated gaps are under 0.1 eV, came within 13% of their measured conductivities. Cu, TiC and θ-TaN came within 15% of the lattice's part in published calculations that have that scattering, but W was 4 times as high. Al was about 2 to 3.5 times as high as published even without it. TiN, HfN, TaC and NbC, which were checked for their high values, were 4 to 9 times as high as published lattice parts.", "The strongest bonds set the cubic forces' share, which says little of a loosely held atom.", "The carriers' medians are weighted by the heat that each mode carries, and that of the free path needn't be the product of the other two. These medians follow whichever modes still carry the heat, so more scattering can raise them.", "Branches are counted from the lowest at each wavevector.", "The phonons' mesh has 1,573 wavevectors, and a listed mode's share of the heat is that of all its equivalent wavevectors together. The modes nearest Γ also stand for the longer waves that the mesh misses, so their shares, and those of the lowest frequencies, depend on the mesh.", "Tunnelling between branches is in the conductivity, and is left out of the shares of the heat and of the medians. Tunnelling isn't calculated again for any figure in grains, with one isotope or without four-phonon scattering.", "The grains' walls are taken to scatter every phonon.", "The heat capacity and the diffusivity too are the vibrations' alone.", "The supercells' electrons are smeared by 0.2 eV, which weakens any anomaly that comes from the Fermi surface.", "Wavevectors q are in the reciprocal axes of the conventional cell.", "The values leave out spin–orbit coupling."], "values": {"conductivity_W_per_m_K": 4.6, "conductivity_by_axis_W_per_m_K": {"a": 4.7, "b": 5.4, "c": 3.8}, "isotopically_pure_conductivity_W_per_m_K": 4.7, "conductivity_in_100_nm_grains_W_per_m_K": 3.8, "lattice_thermal_diffusivity_mm2_per_s": 1.4, "isochoric_heat_capacity_MJ_per_m3_K": 3.39, "heat_carriers": {"median_free_path_nm": 9.1, "median_speed_km_per_s": 2.4, "median_lifetime_ps": 3.9, "percent_of_heat_capacity_that_carries_half_the_heat": 2.2}, "frequency_below_which_heat_is_carried_cm-1": {"50%": 85, "90%": 200}, "percent_of_heat_by_frequency_cm-1": {"0 to 50": 28, "50 to 75": 14, "75 to 100": 17, "100 to 125": 14, "125 to 150": 7, "150 to 175": 4, "175 to 200": 6, "200 to 225": 6, "over 225": 4}, "percent_of_heat_by_branch": {"1": 19, "2": 19, "3": 26, "4": 4, "5": 7, "6": 4, "7 to 24": 20}, "modes_that_carry_the_most_heat": [{"branch": 3, "at": "q = (1/13, 1/11, 0)", "equivalent_wavevectors": 4, "frequency_cm-1": 44, "speed_km_per_s": 5.1, "lifetime_ps": 20, "percent_of_heat": 2.0}, {"branch": 3, "at": "q = (0, 1/11, 0)", "equivalent_wavevectors": 2, "frequency_cm-1": 34, "speed_km_per_s": 5.6, "lifetime_ps": 29, "percent_of_heat": 2.0}, {"branch": 3, "at": "q = (1/13, 1/11, 1/11)", "equivalent_wavevectors": 8, "frequency_cm-1": 57, "speed_km_per_s": 5.0, "lifetime_ps": 11, "percent_of_heat": 2.0}, {"branch": 3, "at": "q = (0, 1/11, 1/11)", "equivalent_wavevectors": 4, "frequency_cm-1": 49, "speed_km_per_s": 5.2, "lifetime_ps": 17, "percent_of_heat": 1.9}, {"branch": 3, "at": "q = (0, 0, 1/11)", "equivalent_wavevectors": 2, "frequency_cm-1": 37, "speed_km_per_s": 5.5, "lifetime_ps": 24, "percent_of_heat": 1.8}, {"branch": 3, "at": "q = (1/13, 0, 1/11)", "equivalent_wavevectors": 4, "frequency_cm-1": 49, "speed_km_per_s": 5.2, "lifetime_ps": 14, "percent_of_heat": 1.6}, {"branch": 3, "at": "q = (1/13, 0, 0)", "equivalent_wavevectors": 2, "frequency_cm-1": 35, "speed_km_per_s": 5.6, "lifetime_ps": 22, "percent_of_heat": 1.6}, {"branch": 2, "at": "q = (1/13, 1/11, 1/11)", "equivalent_wavevectors": 8, "frequency_cm-1": 32, "speed_km_per_s": 3.0, "lifetime_ps": 14, "percent_of_heat": 0.9}], "heat_capacity_weighted_anharmonic_linewidth_percent_of_frequency": 1.7, "cubic_forces_at_classical_thermal_displacements_percent_of_harmonic": 19, "four_phonon_percent_of_heat_carrying_phonons_scattering": 8, "tunnelling_percent_of_conductivity": 5}, "structure": {"origin_choice": 2, "cell": {"a": 4.206, "b": 5.06, "c": 4.506}, "sites": [["Ta", "2a", 0.25, 0.25, 0.1506], ["Ni", "2b", 0.25, 0.75, 0.1817], ["Ni", "4e", 0.25, 0.0006, 0.6582]], "relaxed_in": "r²SCAN", "starting_structure": "a measured one from the Crystallography Open Database"}, "ground_state": {"method": "r²SCAN", "program": "dft", "energy_above_hull_meV_per_atom": 0, "magnetic_order": "none"}, "notes_on_the_results": {"notes": ["The conductivity would be 10% higher without four-phonon scattering, and 1% lower in the relaxation-time approximation.", "Our own correction for the longest sound waves, which phono3py's mesh samples poorly, gives 8% of the conductivity.", "A separate calculation of its harmonic spectrum, by frozen waves, found no imaginary mode at its own wavevectors."]}, "run_times": {"this_property": ["Drawing of randomly displaced supercells: 1 s on 4 vCPUs (Intel Xeon).", "r²SCAN single point, 144 runs: from 11 s (24 atoms, 48 k-points) to 1.9 min (40 atoms, 60 k-points) on 16 vCPUs, summing to 67 min.", "phono3py and FourPhonon, phonon Boltzmann transport with three-phonon scattering and randomly sampled four-phonon processes, after a fit of force constants to given forces (8 atoms, 1,573 three-phonon q-points): 4.6 min on 16 vCPUs (AMD EPYC).", "Together these used 19 vCPU-hours."]}}